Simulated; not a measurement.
{"formula": "RbInS2", "space_group": "C2/c", "property": "refractive index and optical absorption", "method": {"name": "r²SCAN+rVV10 by independent particles, moved to HSE06's gap, without excitons, local fields, phonons or spin–orbit coupling", "program": "our DFT code", "known_error": "In our tests on 54 crystals with direct gaps over 1.2 eV, it missed the refractive index measured below the gap by 3% on average, while Abbe numbers were about a quarter too high, and absorption near the edge was often only half the measured."}, "notes": ["The onsets share the error of HSE06's gap. In our tests on 150 semiconductors to which it gave 1 to 4 eV, HSE06 missed the measured gap by 0.3 eV on average, and was up to about 1 eV too narrow in ionic ones.", "The remaining notes are on the crystal's structure and ground state.", "The gap in r²SCAN+rVV10 is typically 20 to 30% too narrow, by our tests."], "caution": "The crystal's structure or ground state is in some doubt; see the notes after the results.", "values": {"refractive_index_at_long_wavelengths": 2.06, "electronic_permittivity": 4.24, "refractive_index_at_589_nm": 2.15, "refractive_index_at_589_nm_by_polarisation": {"perpendicular to the ab plane": 2.14, "along b": 2.15, "along a": 2.15}, "birefringence_at_long_wavelengths": 0.003, "birefringence_at_589_nm": 0.012, "abbe_number": 16, "onset_of_direct_absorption_at_1_per_μm_eV": 3.31, "onset_above_band_gap_eV": 0.03, "onset_of_direct_absorption_at_10_per_μm_eV": 4.0, "direct_absorption_at_589_nm_per_μm": 0, "efficiency_of_an_ideal_solar_cell_0.5_μm_thick_by_direct_absorption_percent": 2.2}, "structure": {"cell": {"a": 11.079, "b": 11.079, "c": 15.595, "beta": 100.26}, "sites": [["Rb", "8f", 0.035, 0.1876, 0.3874], ["Rb", "8f", 0.2156, 0.4384, 0.1133], ["In", "8f", 0.1017, 0.1882, 0.6594], ["In", "8f", 0.1469, 0.4367, 0.8408], ["S", "4e", 0, 0.428, 0.25], ["S", "4e", 0, 0.9471, 0.25], ["S", "8f", 0.0467, 0.3129, 0.9391], ["S", "8f", 0.2031, 0.0627, 0.5623], ["S", "8f", 0.2404, 0.1878, 0.2495]], "relaxed_in": "r²SCAN+rVV10", "starting_structure": "a measured one from the Crystallography Open Database"}, "ground_state": {"method": "r²SCAN+rVV10", "program": "our DFT code", "energy_above_hull_meV_per_atom": 0, "magnetic_order": "none"}, "notes_on_the_results": {"notes": ["Every transition is moved up by 0.58 eV, which makes the least direct gap 3.28 eV, as in HSE06. That is also its band gap.", "The transition across r²SCAN+rVV10's least direct gap, at Γ, is allowed: its Kane energy 2|p|²/m is 4.42 eV, as a mean over polarisations. That is summed over the 4 transitions within about 0.03 eV of the lowest.", "Some polarisation reaches 1 per μm at 3.29 eV, and at 3.61 eV all of them do, a spread of 0.32 eV. The first polarisation lies along a and the last perpendicular to the ab plane, 89° apart.", "Up to 10 eV, the mean ε₂, smoothed by 0.1 eV, has a peak of 7.7 at 7.2 eV.", "The remaining notes are on the crystal's structure and ground state.", "Only estimates put some other structures of this formula higher, so one may still be lower. They rest partly on a stored DFT result in ABINIT's r²SCAN, shifted by a fit to the scale of our DFT code's r²SCAN+rVV10, and partly on structures that a learned potential relaxed, and DFT didn't."]}, "run_times": {"this_property": ["Our DFT code, HSE06 single point with band energies (32 atoms, 9 k-points, bands at 6 k-points): 49 s on 32 vCPUs (AMD EPYC).", "Our DFT code, r²SCAN+rVV10 single point with independent-particle optics, 2 runs (32 atoms, 24 k-points): 80 s (1 k-point for the optics, 69 empty bands) and 25 min (165 empty bands, k·p interpolation between the k-points) on 16 vCPUs (Intel Xeon).", "Together these used 7.5 vCPU-hours."]}}